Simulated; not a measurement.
{"formula": "Sn3N4", "space_group": "Fd-3m", "property": "a first look at the mean thermal expansion and, from orthorhombic up, each axis's", "method": {"name": "quasi-harmonic phonons in a learned potential, starting from the crystal as relaxed in r²SCAN", "program": "the learned potential PET-OMat", "settings": {"potential": "PET-OMat"}, "run_in": "PET-OMat", "by_quantity": ["bulk modulus: PET-OMat, Reuss's bound at 300 K, on a structure that the potential relaxed and DFT didn't", "Grüneisen parameter, linear thermal expansion: PET-OMat, quasi-harmonic to first order, on a structure that the potential relaxed and DFT didn't, at 300 K", "heat capacity: PET-OMat, quasi-harmonic to first order, at constant pressure, on a structure that the potential relaxed and DFT didn't, at 300 K", "mean linear thermal expansion: PET-OMat, quasi-harmonic to first order, on a structure that the potential relaxed and DFT didn't"], "in_general": "The potential, not DFT, relaxes the crystal, whose phonons are calculated with it pulled and pushed. Grüneisen's relation gives the expansion, at the volume of 0 K. A potential's phonons can change erratically with strain. Which axis expands most is often wrong. The potential gives the forces and stresses. Our own scripts relax the crystal and take its compliance and force constants by finite differences, phonopy interpolates those, and the scripts sum over the modes.", "caveats": ["This first-order formula was chosen here over the full quasi-harmonic one because it matched measured expansions better, and this crystal may have been among those compared."]}, "notes": ["Thermal expansion, quasi-harmonic to first order, in the learned potential PET-OMat, which learned PBE. The potential itself relaxed the crystal, to 13.63 Å³ per atom, and every value here is for that structure, which DFT didn't relax. The phonons are on a dense mesh, with the crystal pulled and pushed a little. It leaves out electrons, spins, defects, melting and other changes of phase, and any anharmonicity beyond the modes' shift with strain."], "structure": {"origin_choice": 2, "cell": {"a": 9.037}, "sites": [["Sn", "8a", 0.125, 0.125, 0.125], ["Sn", "16d", 0.5, 0.5, 0.5], ["N", "32e", 0.259, 0.259, 0.259]], "relaxed_in": "r²SCAN", "starting_structure": "a calculated one from the Materials Project"}, "values": {"mean_linear_thermal_expansion_at_300_K_by_a_learned_potential_in_10⁻⁶/K": 6.9, "mean_linear_thermal_expansion_from_300_to_1000_K_by_a_learned_potential_in_10⁻⁶/K": 8.5, "mean_Grüneisen_parameter_at_300_K_by_a_learned_potential": 1.37, "thermal_pressure_coefficient_at_300_K_by_a_learned_potential_in_MPa/K": 3.16, "Reuss_bulk_modulus_at_300_K_by_a_learned_potential_in_GPa": "149.9 (and 156.4 at 0 K without vibrations)", "heat_capacity_at_constant_pressure_at_300_K_by_a_learned_potential_in_J/(K·mol_of_atoms)": 19.1, "thermal_expansion_along_a_at_300_K_by_a_learned_potential_in_10⁻⁶/K": 6.9, "thermal_expansion_along_b_at_300_K_by_a_learned_potential_in_10⁻⁶/K": 6.9, "thermal_expansion_along_c_at_300_K_by_a_learned_potential_in_10⁻⁶/K": 6.9}, "notes_on_the_results": {"notes": ["At 300 K the mean linear coefficient is 6.9 × 10⁻⁶/K. The mean coefficient is 2.6 at 100 K, 5.3 at 200 K, 7.8 at 400 K, 8.3 at 500 K, 8.8 at 700 K, 9.0 at 1000 K and 9.2 at 1300 K, and averages 8.5 from 300 to 1000 K. The modes and the stiffness are kept as at 0 K, so a real crystal's coefficient usually rises further when hot.", "At 300 K the coefficient is the mean Grüneisen parameter, 1.37, times the heat capacity, 2.30 J/(K cm³), over three times the bulk modulus, 151.9 GPa by Reuss's bound, all at the volume that zero-point motion gives at 0 K. The first two multiply to the thermal pressure coefficient, by which the pressure rises at fixed volume: 3.16 MPa/K.", "The lowest third of the modes, at 139 cm⁻¹ on average and with 95% of their kinetic energy on Sn, have a Grüneisen parameter of 1.27, and add 2.7 × 10⁻⁶/K to the mean coefficient. For the middle third (69% on N, and so perhaps on both sides of a gap in the spectrum) those are 1.34 and 2.3, and for the highest (570 cm⁻¹, 97% on N) 1.61 and 2.0.", "Zero-point motion changes the static crystal's volume by +0.76%, and warming to 300 K by a further +0.34%. That takes the bulk modulus from the static crystal's 156.4 GPa to 149.9. The heat capacity at 300 K is 19.0 J/(K·mol of atoms) at constant volume, and 19.1 at constant pressure."]}, "run_times": {"this_calculation": ["The learned potential PET-OMat, relaxation (14 atoms): 9 s on 4 vCPUs (Intel Xeon).", "The learned potential PET-OMat, relaxation, and quasi-harmonic phonons in supercells (14-atom unit cell): 51 s on 4 vCPUs (Intel Xeon).", "Together these used 4.0 vCPU-minutes."]}}